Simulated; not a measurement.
{"formula": "SrPt2AlSi", "space_group": "P4/nmm", "property": "Bader charges", "method": {"name": "r²SCAN, with Bader's analysis of the density", "program": "our DFT code", "known_error": "In our tests on over 100 crystals, our DFT code's and VASP's mean charges of an element differed by 0.01 e in the median, and by about 0.3 e at most, in perchlorates, where our DFT code's match a calculation with all the electrons."}, "notes": ["Sites are numbered by element in the order of the structure's list, and are given only where an element's atoms differ by 0.05 e or more.", "A Bader charge is not an oxidation state: in a salt it's usually smaller, and in an alloy it also counts how the atoms share the space.", "Our own script averages the atoms' charges, and gives any maximum of the density on a bond between two like atoms of a non-metal or metalloid to those atoms.", "Electrons between the atoms, as in an electride, count as an atom's unless the density has a maximum there.", "The values leave out spin–orbit coupling."], "values": {"mean_charges_e": {"Sr": 1.41, "Pt": -1.98, "Al": 1.78, "Si": 0.77}, "charges_of_unlike_sites_e": {"Pt1": -1.23, "Pt2": -2.73}, "mean_basin_volumes_Å3": {"Sr": 17.0, "Pt": 28.2, "Al": 8.1, "Si": 13.3}}, "structure": {"origin_choice": 2, "cell": {"a": 4.28, "c": 10.356}, "sites": [["Sr", "2c", 0.25, 0.25, 0.2446], ["Pt", "2a", 0.75, 0.25, 0], ["Pt", "2c", 0.25, 0.25, 0.6378], ["Al", "2b", 0.75, 0.25, 0.5], ["Si", "2c", 0.25, 0.25, 0.8796]], "relaxed_in": "r²SCAN", "starting_structure": "a calculated one from the Open Quantum Materials Database"}, "ground_state": {"method": "r²SCAN", "program": "our DFT code", "energy_above_hull_meV_per_atom": 68, "magnetic_order": "none"}, "run_times": {"this_property": ["Our DFT code, r²SCAN single point with Bader charges (10 atoms, 486 k-points): 30 s on 4 vCPUs (AMD EPYC)."]}}